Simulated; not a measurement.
{"formula": "CsCeCdSe3", "space_group": "Cmcm", "property": "magnetic ground state among collinear orders", "method": {"name": "r²SCAN+rVV10", "program": "dft", "known_error": "On compounds of Ce, Yb and the actinides in our tests, it told rightly whether a magnet has a net moment or is an antiferromagnet in 29 of 41, and gave moments to 30 of 43 that have no magnetic order."}, "notes": ["The moments are spins alone, and a site's is that within a sphere whose radius is about 0.4 of its atom's shortest bond.", "r²SCAN leaves the 4f electron of trivalent Ce at the Fermi level, which can make an insulator a metal. A partly filled 4f shell has several states in r²SCAN, and a calculation can end in one that is up to 0.1 eV per atom above the lowest.", "The moment on Ce is the spin alone, without the orbital moment, which opposes the spin and is usually larger."], "caution": "Some of these results are doubtful; see the notes after them.", "values": {"magnetic_order": "antiferromagnetic", "kind_of_order_is_decided_in_this_method": true, "net_moment_μB_per_formula_unit": 0.0, "site_moments_μB": {"Ce": [1.02, -1.02]}, "list_of_orders": [{"order": "the ground state's order (spins opposed in all of the Ce–Ce pairs at 4.40 Å, all at 5.71 Å and half at 8.15 Å)", "energy_meV_per_magnetic_atom": -1.1}, {"order": "spins opposed in all of the Ce–Ce pairs at 4.40 Å, half at 5.71 Å and half at 8.15 Å", "energy_meV_per_magnetic_atom": -0.9}, {"order": "spins opposed in none of the Ce–Ce pairs at 4.40 Å, all at 5.71 Å and all at 8.15 Å", "energy_meV_per_magnetic_atom": -0.7}, {"order": "spins opposed in all of the Ce–Ce pairs at 4.40 Å, none at 5.71 Å and half at 8.15 Å", "energy_meV_per_magnetic_atom": -0.6}, {"order": "parallel spins", "energy_meV_per_magnetic_atom": 0}]}, "structure": {"cell": {"a": 4.396, "b": 15.705, "c": 11.422}, "sites": [["Cs", "4c", 0, 0.2573, 0.25], ["Ce", "4a", 0, 0, 0], ["Cd", "4c", 0, 0.5404, 0.25], ["Se", "4c", 0, 0.9396, 0.25], ["Se", "8f", 0, 0.3761, 0.5527]], "relaxed_in": "r²SCAN+rVV10", "starting_structure": "a measured one from the Crystallography Open Database"}, "ground_state": {"method": "r²SCAN+rVV10", "program": "dft", "energy_above_hull_meV_per_atom": 0}, "notes_on_the_results": {"notes": ["By their coarse meshes of k-points, the list's energies can be several meV off.", "Spins are opposed in all of the Ce–Ce pairs at 4.40 Å and in all at 5.71 Å. The spins form alternating (112) layers, 3.4 Å apart. The pairs that Se bridges at over 140° are Ce–Se–Ce at 5.71 Å (143°), all opposed.", "This is the lowest state found from ten collinear starts. The list's distances and energies, per Ce, are from rougher runs with fewer k-points, on the structure relaxed from parallel spins. With the full k-points, and relaxed only where that promised a gain, this state lies 1.1 meV per Ce below parallel spins. Relaxing this order promised next to no gain, so its structure is the one to which the parallel start relaxed. The list leaves out further states, from −0.6 up.", "Beside the open 4f shell of trivalent Ce, the gap in r²SCAN+rVV10 usually opens at the 4f levels, and one of this size was typically a third of HSE06's in our tests."]}}